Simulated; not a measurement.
{"formula": "NbRh3", "space_group": "Pm-3m", "property": "the elastic constants, and the bulk, shear and Young's moduli", "method": {"name": "small strains, starting from the crystal as relaxed in revPBE+D3", "program": "our DFT code", "run_in": "revPBE+D3", "as_run": ["Our DFT code strained the relaxed crystal, in revPBE+D3."], "in_general": "The cell is strained slightly along each independent direction, its atoms are relaxed, and the elastic constants are read from the stresses, in the ground state's own method and magnetic order. The moduli are Hill's means for a dense polycrystal at 0 K. They say how a perfect crystal gives at first, and nothing of when it yields or breaks. Our DFT code, VASP or ABINIT gives the forces and stresses, and our own scripts fit the constants to them. Outside our DFT code they also relax the atoms, and they correct VASP's stress for its cutoff."}, "notes": ["Our DFT code strained the relaxed crystal, in revPBE+D3."], "values": {"bulk_modulus_in_GPa": 284, "shear_modulus_in_GPa": 173, "Young's_modulus_in_GPa": 432}, "structure": {"cell": {"a": 3.833}, "sites": [["Nb", "1a", 0, 0, 0], ["Rh", "3c", 0, 0.5, 0.5]], "relaxed_in": "revPBE+D3", "starting_structure": "a measured one from the Crystallography Open Database"}, "notes_on_the_results": {"notes": ["Elastic constants in GPa (atoms relaxed under strains of about 2%): C₁₁ = 453, C₁₂ = 200, C₄₄ = 214.", "A polycrystal, by Hill's mean: bulk modulus 284 GPa, shear modulus 173 GPa, Young's modulus 432 GPa, Poisson's ratio 0.25."]}, "run_times": {"this_calculation": ["Our DFT code, revPBE+D3 relaxation in a fixed cell for the elastic constants, 2 runs (4 atoms, 19×19×19 k-mesh, 1 step): 8 to 11 s each on 16 vCPUs (Intel Xeon)."]}}